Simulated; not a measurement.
{"formula": "CsRbRuF6", "space_group": "P312", "property": "effective masses", "method": {"name": "r²SCAN without spin–orbit coupling or phonons, as the bare bands' conductivity masses, averaged over each edge's carriers at 300 K", "program": "The DFT code and BoltzTraP2 26.3.1"}, "notes": ["A carrier's mass is the harmonic mean over directions.", "The distance to the next band is the least at one k-point, among the states within 0.1 eV of the edge.", "The masses are averaged over magnetic domains.", "A density-of-states mass is that of one band with both spins which would hold as many carriers.", "The moments are held in their order, which a real crystal may have lost at 300 K. Another order, even of nearly the same energy, can halve or double a heavy mass.", "Values are capped at 50 mₑ. A heavier mass is only rough, and the interpolation's noise can make it far too light.", "The remaining notes are on the crystal's structure and ground state.", "r²SCAN can choose the wrong magnetic order, or give one to a crystal that really has none."], "caution": "Some of these results are doubtful; see the notes after them.", "structure": {"cell": {"a": 6.493, "c": 5.67}, "sites": [["Cs", "1a", 0, 0, 0], ["Rb", "1d", "1/3", "2/3", 0.5], ["Ru", "1f", "2/3", "1/3", 0.5], ["F", "6l", 0.4228, 0.0911, 0.6963]], "relaxed_in": "r²SCAN", "starting_structure": "a calculated one from the Alexandria database"}, "values": {"electron_mass_mₑ": "over 50", "electron_masses_by_direction_mₑ": {"in the ab plane": "over 50", "along c": "over 50"}, "electron_density_of_states_mass_mₑ": 22, "effective_density_of_conduction_states_at_300_K_per_cm3": 2.6e+21, "conduction_bottom_at": "Γ", "distance_to_the_next_conduction_band_of_its_spin_eV": 0.0, "distance_to_the_conduction_bottom_of_the_other_spin_eV": 1.85, "hole_mass_mₑ": "over 50", "hole_masses_by_direction_mₑ": {"in the ab plane": "over 50", "along c": "over 50"}, "hole_density_of_states_mass_mₑ": 16, "effective_density_of_valence_states_at_300_K_per_cm3": 1.6e+21, "valence_top_at": "M", "distance_to_the_next_valence_band_of_its_spin_eV": "over 3", "distance_to_the_valence_top_of_the_other_spin_eV": 0.72}, "ground_state": {"method": "r²SCAN", "program": "dft", "energy_above_hull_meV_per_atom": 67, "magnetic_order": "ferromagnetic", "kind_of_order_is_decided_in_this_method": false}, "notes_on_the_results": {"notes": ["The conduction band comes within 0.02 eV of its bottom at M too.", "Electrons, whose edge lies at Γ: 130 mₑ in the ab plane and 78 along c, with a harmonic mean of 110. Their band comes within 0.02 eV of that edge at M, where the gap counts as direct. Their density-of-states mass, that of one band with both spins which would hold as many carriers as all their valleys do, is 22.3 mₑ. At the edge's own wavevector, the next band of its spin lies 0.05 eV higher. Among the states within 0.1 eV of the edge, that vertical distance falls to zero. The other spin's edge lies about 1.85 eV higher.", "Holes, whose edge lies at M: 120 mₑ in the ab plane and 60 along c, with a harmonic mean of 90. Their density-of-states mass, that of one band with both spins which would hold as many carriers as all their valleys do, is 16.0 mₑ. At the edge's own wavevector, the next band of its spin lies 3.57 eV lower. Among the states within 0.1 eV of the edge, that vertical distance falls to about 3.50 eV. The other spin's edge lies about 0.72 eV lower.", "The gap of these bands, 0.70 eV, is well under HSE06's, 2.53, so their edges may be other states than the real ones, or have other shapes.", "The remaining notes are on the crystal's structure and ground state.", "The magnetic order is undecided, since the lowest states are too close to rank with confidence.", "A distortion to a lower symmetry strains the crystal by up to 0.6% and shifts atoms by up to 0.04 Å, which is averaged out in the structure that is given.", "Without a U, the gap in r²SCAN of a compound with moments on an open d shell can be several times too narrow.", "The ground state leaves out spin–orbit coupling, which is strong on Ru, and can change or remove the moments, and with them the order and any gap."], "on_the_method": {"known_error": "We have no test on magnets or on bands as narrow as its electrons' and holes', whose masses depend strongly on the functional, and whose real carriers often hop as small polarons."}}, "run_times": {"this_property": ["r²SCAN single point with band energies, 4 runs (9 atoms, 192 k-points, spin-polarised): from 30 s (bands at 28 k-points) to 81 s (bands at 320 k-points) on 16 vCPUs (Intel Xeon), summing to 3.8 min.", "BoltzTraP2, band interpolation and Boltzmann transport (9 atoms, 3 bands, 84 irreducible k-points): 4 s on 4 vCPUs (AMD EPYC).", "Together these used 60 vCPU-minutes."]}}